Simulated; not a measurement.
{"formula": "ScIn(BO3)2", "space_group": "R-3", "property": "point defect", "of": {"defect": "Si on B's site"}, "method": {"name": "HSE06 supercell at one k-point, with the atoms held where r²SCAN left them after a search in PBEsol, and corrected for its size", "program": "VASP 6.6.1, with our DFT code for the band gap and the permittivities, and pydefect 0.10.1 for the correction"}, "notes": ["Charges from +1 to −1 were calculated, in a supercell of 80 atoms whose images lie 9.6 Å apart. There, at one mean-value k-point, away from Γ, VASP relaxed nine defect structures with PBEsol, and then, with r²SCAN, the best at each charge that the defect held. A relaxation stops, often at its first step in the second functional, once it is predicted to gain under 4 meV more in the first or 8 meV in the second, and that gain is counted. One that runs out of steps may have up to 50 meV left. The size correction (after Kumagai and Oba) uses a static permittivity of 10.4 to 10.9 by axis.", "Only the nearest neighbours are listed, so longer bonds may be left out.", "The remaining notes are on the crystal's structure and ground state.", "The gap in r²SCAN is typically 20 to 30% too narrow, by our tests."], "caution": "Some of these results are doubtful; see the notes after them.", "values": {"host_band_gap_eV": 5.97, "stable_charges": [1, -1], "transition_levels": [{"charges": "+1/-1", "above_valence_band_eV": 4.68, "below_conduction_band_eV": 1.3}]}, "structure": {"cell": {"a": 4.804, "c": 15.387}, "sites": [["Sc", "3a", 0, 0, 0], ["In", "3b", 0, 0, 0.5], ["B", "6c", 0, 0, 0.2503], ["O", "18f", 0.0084, 0.2907, 0.7493]], "relaxed_in": "r²SCAN", "starting_structure": "a calculated one, made by putting other elements into a structure from the Materials Project or the Crystallography Open Database and relaxing it with the learned potential PET-OMat"}, "ground_state": {"method": "r²SCAN", "program": "our DFT code", "energy_above_hull_meV_per_atom": 0, "magnetic_order": "none"}, "notes_on_the_results": {"notes": ["VASP then ran HSE06 on four of the defect's structures and on the perfect cell, with the atoms held. Those are the states that were stable in r²SCAN or might become so, and the hybrid hasn't tested any other charge. The valence-band top is the perfect cell's highest level, moved by r²SCAN's step from its k-point to the true top, and the gap of 6.0 eV is HSE06's by our DFT code.", "As the Fermi level rises through the gap, the defect's charge goes from +1 to −1. (+1/−1) lies 4.68 eV above the valence-band top and 1.30 eV below the conduction-band bottom. It takes more than one electron at once (negative U), and there the charge 0 lies 0.38 eV higher.", "Counting from the valence-band top, the study from r²SCAN's energies, in the same gap, has (+1/−1) at 4.63 eV.", "At a charge of +1, it has 3 O at 1.65 Å, where B had 3 O at 1.38 Å, and lies 0.8 Å off the site. At a charge of −1, it has 3 O at 1.60 to 1.66 Å, where B had 3 O at 1.38 Å, and lies 0.4 Å off the site, and one O atom has moved 0.8 Å off its site.", "HSE06 often makes so wide a gap too narrow, by a few tenths of an eV or, in the widest, by over 2 eV, so levels may lie further from one edge or both than is given, and one just inside the true gap may be missed."], "on_the_method": {"known_error": "Twenty donors' levels were 0.13 eV from measured ones on average, but the eight deeper than 0.1 eV were 0.3 off and the worst 1.2."}}, "run_times": {"this_property": ["Our DFT code, r²SCAN single point (10 atoms, 100 k-points): 7 s on 4 vCPUs (Intel Xeon Platinum 8488C).", "Our DFT code, HSE06 single point with band energies (10 atoms, 4×4×4 k-mesh, bands at 1 k-point): 16 s on 16 vCPUs (AMD EPYC).", "Our DFT code, r²SCAN single point with band energies (10 atoms, 196 k-points, bands at 4 k-points): 6 s on 4 vCPUs (Intel Xeon).", "Our DFT code, r²SCAN DFPT Γ-point phonons, permittivity and Born charges with their ground state (10 atoms, 100 k-points, further k-points of its own for the field's response): 15 s on 16 vCPUs (AMD EPYC).", "pydefect, finite-size charge corrections, 13 runs: 2 to 3 s each on 4 vCPUs (AMD EPYC), summing to 32 s.", "Its runs, timed or not, include those on the perfect crystal, and the semilocal search for the defect's structures."]}}